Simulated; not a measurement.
{"material": "amorphous SiO₂/largely crystalline HfO₂ with an oxide layer of 50% La and 50% Lu, at 3.6×10¹⁴ cations/cm²", "family": "thinner and thicker dipole layers between amorphous silica and largely crystalline hafnia", "design": {"dopant": "Lu", "codopant": "La", "share": 50, "cations": 4}, "added_cations_1e14_per_cm2": {"La": 1.81, "Lu": 1.81}, "method": "Learned potentials made this structure. NEP89 quenched the two films, and PET-MAD relaxed them, and then, with every mass set to 25 u, melted the middle of the stack at 5000 K, held it at 3200 K for 4.5 ps, cooled it to 1400 K in 9 ps and then to 100 K, and relaxed it. r²SCAN at 500 eV (PAW, Γ point, dipole correction) then relaxed it for up to 12 steps, towards 0.12 eV/Å. Atoms tagged 0 stayed where the potentials put them, and those tagged 2 moved as one body. The undoped stacks' and crystalline oxides' values were calculated beforehand in the DFT code, with the same PAW files. A threshold shift is the vacuum step of a blank, which is the same stack with a layer of HfO₂, less this stack's. The blank's layer has as many cations as this one. What HSE06 adds to the blank is taken from a blank with eight. No cell was tested for whether bonds still join the silica to the hafnia.", "check_against_measurements": "At this dose the method failed its check. With La, Al and Y, mean shifts from the blank were 0.165 V off, where predicting no shift gives 0.166, though the three came out in the measured order. From the stack with no layer, which wasn't the check's zero, they were 0.05 V off. The measured values were interpolated or scaled from other doses, and the other elements and quantities are unchecked at this one. Measured with La alone, in other stacks: −55 mV for each 10¹⁴/cm² (Suarez-Segovia et al., IEEE Electron Device Letters), and −0.35 V from a cap of unknown dose (Sato et al., VLSI Symposium 2008). No measured shift was compared for Lu.", "limits": "There is no silicon channel, gate metal or fixed charge, and the layer was put at the interface by hand. The potentials have no explicit long-range electrostatics. PET-MAD's energies favour large dipoles more than r²SCAN's do, so it probably exaggerates differences between layers. The slab's free faces can set its gap. The melt's height is fixed by an assumed volume for each oxide, which the added thickness mostly repeats.", "note": "This is one small glass. Its step scatters from glass to glass by 0.6 to 1.2 V, depending on the layer, so only the mean of many is a prediction. A state's shares are as the DFT code divides it among the atoms, and another division would give other shares.", "zero_of_the_shifts": "The blank only adds HfO₂ to HfO₂, which should shift nothing, yet its vacuum step lies 0.21 ± 0.05 V from that of the stack with no layer, for an unknown cause. So the zero of these shifts is unsure by about that much, and those from the blank were mostly more negative than the measured ones.", "threshold_shift_of_all_cells_V": {"mean": -0.319, "standard_error": 0.07, "cells": 128, "mean_from_the_stack_with_no_layer": -0.106}, "r2SCAN": {"vacuum_step_hafnia_less_silica_eV": -1.923, "slab_gap_eV": 3.974, "highest_filled_state_shares": {"O": 0.91, "Si": 0.01, "Hf": 0.04, "La": 0.0, "Lu": 0.04}, "lowest_empty_state_shares": {"O": 0.41, "Si": 0.0, "Hf": 0.59, "La": 0.0, "Lu": 0.0}, "threshold_shift_V": 0.191, "largest_force_left_eV_per_angstrom": 0.158, "dopants": {"La": {"effective_coordination_number": 5.7, "oxygen_bond_angstrom": 2.462, "share_of_its_oxygens_on_Si": 0.58, "share_of_its_oxygens_on_Hf": 0.5}, "Lu": {"effective_coordination_number": 5.39, "oxygen_bond_angstrom": 2.232, "share_of_its_oxygens_on_Si": 0.46, "share_of_its_oxygens_on_Hf": 0.62}}, "Si_O_Si_bridges": 43, "oxygens_on_one_Si": 10, "O_O_bonds": 0}, "structure_from_the_learned_potentials": {"cell_angstrom": [10.5, 10.5, 28.0], "elements": "O O O O Si O O Si Si Si O O Si O O O O Si Si O O O O O Si Si O Si O O O O O Si Si Si O Si Si Si Si O O O O O O Si O O O O O O O O O O Si Si Si O O Si O O Si O O O Si O O O O O Hf O O Hf O O O O Hf O O O O O O O Hf O Hf O Hf O O Hf O O Hf Hf Hf Hf O Hf Hf O O Hf O O Hf O O O O O O Hf Hf O Hf O O O O O Hf Hf Hf O O Hf O Hf O O Hf O O O La O O O O Lu O La Lu O", "tags": "1011010000011000100100010110010101111111100011011001010111101110100100012111122221221221111122111222111211122112121221212111211212122222122112221111111111", "positions_angstrom": [[1.88, 6.535, 10.757], [8.428, 9.501, 7.459], [1.25, 2.603, 9.583], [3.634, 3.834, 13.969], [6.46, 1.243, 5.982], [8.103, 7.607, 12.346], [7.334, 5.438, 5.699], [0.918, 10.482, 6.497], [5.293, 10.36, 8.227], [8.407, 6.592, 6.158], [3.147, 2.494, 6.065], [9.236, 7.298, 14.594], [7.068, 8.379, 11.274], [2.041, 4.934, 6.036], [6.105, 4.55, 7.949], [6.341, 0.931, 7.575], [5.275, 0.106, 9.826], [0.314, 2.493, 8.309], [7.405, 8.448, 8.154], [1.511, 9.495, 10.412], [0.814, 1.424, 7.219], [8.409, 8.034, 5.327], [5.873, 8.886, 7.766], [4.909, 5.224, 10.166], [0.693, 5.272, 6.903], [7.22, 0.05, 13.409], [3.765, 7.944, 15.338], [3.574, 0.929, 6.111], [9.287, 2.164, 8.702], [5.203, 2.698, 9.649], [3.861, 0.274, 7.586], [2.432, 8.259, 12.594], [2.281, 0.068, 5.598], [0.334, 9.306, 9.303], [2.417, 6.664, 12.293], [2.134, 4.464, 14.285], [6.344, 5.227, 12.515], [0.682, 6.336, 9.691], [8.984, 1.428, 10.116], [9.199, 8.367, 13.389], [1.382, 9.373, 12.05], [7.872, 6.982, 7.65], [10.147, 10.115, 5.548], [5.003, 0.852, 5.312], [6.866, 9.818, 11.99], [10.319, 7.752, 9.575], [0.218, 3.897, 7.568], [5.734, 1.498, 10.615], [1.729, 3.485, 11.856], [9.927, 5.966, 6.132], [1.153, 6.205, 8.131], [5.765, 7.467, 11.233], [7.592, 0.254, 5.322], [8.555, 9.762, 13.939], [3.555, 4.084, 8.076], [7.41, 1.476, 10.517], [3.922, 6.14, 12.394], [4.981, 1.689, 12.058], [0.556, 3.458, 10.814], [6.264, 4.364, 6.317], [5.255, 5.956, 11.559], [9.707, 10.441, 9.851], [10.447, 8.688, 12.472], [4.898, 4.13, 8.99], [9.782, 2.41, 11.238], [6.743, 2.852, 5.868], [3.355, 4.049, 6.45], [10.497, 4.921, 10.237], [0.94, 9.397, 7.7], [4.732, 4.597, 5.762], [8.635, 9.6, 5.85], [7.578, 8.54, 9.764], [4.596, 9.524, 20.872], [9.185, 4.68, 13.324], [9.158, 7.781, 19.052], [1.141, 4.471, 18.539], [7.722, 5.789, 13.84], [7.364, 0.778, 22.632], [2.066, 9.522, 20.666], [0.824, 2.524, 22.254], [7.364, 7.78, 22.644], [1.509, 0.303, 12.712], [7.364, 4.273, 22.638], [4.921, 4.278, 22.68], [5.339, 2.419, 18.842], [4.921, 7.772, 22.683], [4.6, 2.526, 20.867], [9.435, 5.97, 17.003], [2.036, 4.98, 15.819], [6.411, 4.018, 18.339], [1.665, 2.277, 17.413], [3.997, 4.211, 19.156], [6.069, 2.525, 22.261], [9.843, 9.524, 20.875], [2.784, 4.138, 17.412], [1.246, 3.078, 14.289], [5.329, 5.896, 18.705], [4.922, 0.777, 22.683], [7.315, 6.033, 20.683], [6.068, 9.524, 22.264], [4.413, 9.793, 17.056], [6.683, 8.87, 17.258], [7.994, 4.489, 17.215], [0.819, 6.025, 22.257], [10.431, 2.649, 18.439], [0.044, 9.406, 18.417], [6.556, 0.928, 18.541], [3.481, 7.774, 21.152], [6.064, 6.025, 22.264], [9.113, 4.28, 19.063], [9.304, 2.915, 16.825], [8.728, 7.776, 21.165], [7.513, 1.624, 13.498], [7.314, 9.526, 20.679], [5.456, 8.772, 15.505], [4.598, 6.026, 20.864], [10.176, 4.278, 22.685], [1.734, 9.893, 17.365], [2.118, 7.778, 22.63], [3.964, 0.771, 19.039], [9.844, 6.028, 20.871], [10.426, 6.093, 18.761], [5.576, 9.73, 18.739], [9.912, 0.785, 18.982], [3.484, 4.276, 21.149], [6.809, 7.346, 15.09], [4.322, 2.627, 17.057], [2.071, 2.527, 20.666], [4.486, 7.827, 19.018], [2.118, 4.272, 22.623], [3.038, 0.866, 16.844], [3.486, 0.775, 21.149], [8.732, 4.277, 21.164], [10.177, 0.776, 22.683], [9.847, 2.528, 20.871], [0.823, 9.522, 22.256], [7.299, 4.343, 15.288], [8.734, 0.776, 21.161], [2.117, 0.772, 22.62], [3.455, 1.173, 14.954], [8.268, 7.684, 16.617], [2.068, 6.031, 20.67], [10.175, 7.773, 22.688], [7.32, 2.53, 20.677], [9.516, 2.746, 14.185], [3.955, 5.897, 17.332], [6.987, 6.313, 17.652], [1.648, 5.747, 13.385], [5.941, 10.357, 14.392], [2.715, 1.944, 12.918], [1.173, 7.538, 18.328], [5.426, 2.535, 14.484], [2.988, 7.946, 17.26], [9.508, 9.198, 16.827]]}, "structure_after_r2SCAN": {"cell_angstrom": [10.5, 10.5, 28.0], "elements": "O O O O Si O O Si Si Si O O Si O O O O Si Si O O O O O Si Si O Si O O O O O Si Si Si O Si Si Si Si O O O O O O Si O O O O O O O O O O Si Si Si O O Si O O Si O O O Si O O O O O Hf O O Hf O O O O Hf O O O O O O O Hf O Hf O Hf O O Hf O O Hf Hf Hf Hf O Hf Hf O O Hf O O Hf O O O O O O Hf Hf O Hf O O O O O Hf Hf Hf O O Hf O Hf O O Hf O O O La O O O O Lu O La Lu O", "tags": "1011010000011000100100010110010101111111100011011001010111101110100100012111122221221221111122111222111211122112121221212111211212122222122112221111111111", "positions_angstrom": [[2.001, 6.535, 10.729], [8.428, 9.501, 7.459], [1.24, 2.654, 9.604], [3.885, 3.932, 14.066], [6.46, 1.243, 5.982], [8.36, 7.494, 12.193], [7.334, 5.438, 5.699], [0.918, 10.482, 6.497], [5.293, 10.36, 8.227], [8.407, 6.592, 6.158], [3.147, 2.494, 6.065], [9.612, 7.057, 14.354], [7.26, 8.306, 11.242], [2.041, 4.934, 6.036], [6.105, 4.55, 7.949], [6.341, 0.931, 7.575], [5.272, 0.099, 9.83], [0.314, 2.493, 8.309], [7.405, 8.448, 8.154], [1.619, 9.585, 10.337], [0.814, 1.424, 7.219], [8.409, 8.034, 5.327], [5.873, 8.886, 7.766], [4.921, 5.229, 10.146], [0.693, 5.272, 6.903], [7.506, -0.058, 13.378], [4.258, 7.667, 14.884], [3.574, 0.929, 6.111], [9.287, 2.164, 8.702], [5.195, 2.694, 9.64], [3.861, 0.274, 7.586], [2.637, 8.353, 12.475], [2.281, 0.068, 5.598], [0.389, 9.319, 9.299], [2.604, 6.745, 12.231], [2.426, 4.687, 14.36], [6.503, 5.088, 12.385], [0.756, 6.349, 9.705], [8.982, 1.384, 10.079], [9.447, 8.217, 13.264], [1.549, 9.455, 11.972], [7.872, 6.982, 7.65], [10.147, 10.115, 5.548], [5.003, 0.852, 5.312], [7.078, 9.732, 11.975], [10.411, 7.77, 9.629], [0.218, 3.897, 7.568], [5.763, 1.491, 10.57], [1.483, 3.338, 12.066], [9.927, 5.966, 6.132], [1.153, 6.205, 8.131], [5.957, 7.399, 11.224], [7.592, 0.254, 5.322], [8.738, 9.527, 13.929], [3.555, 4.084, 8.076], [7.413, 1.432, 10.468], [4.081, 6.156, 12.358], [5.071, 1.714, 12.038], [0.498, 3.46, 10.837], [6.264, 4.364, 6.317], [5.402, 5.906, 11.523], [9.739, 10.423, 9.843], [10.646, 8.72, 12.373], [4.898, 4.13, 8.99], [9.748, 2.369, 11.192], [6.743, 2.852, 5.868], [3.355, 4.049, 6.45], [10.557, 4.952, 10.266], [0.94, 9.397, 7.7], [4.732, 4.597, 5.762], [8.635, 9.6, 5.85], [7.673, 8.552, 9.73], [5.097, 9.176, 20.522], [9.48, 4.516, 12.96], [9.629, 7.435, 18.7], [1.638, 4.14, 18.18], [8.035, 5.574, 13.583], [7.866, 0.429, 22.281], [2.568, 9.174, 20.315], [1.326, 2.176, 21.904], [7.866, 7.432, 22.293], [1.634, 0.392, 12.656], [7.866, 3.924, 22.288], [5.423, 3.93, 22.33], [5.795, 2.068, 18.482], [5.422, 7.424, 22.332], [5.101, 2.178, 20.516], [9.912, 5.639, 16.664], [2.458, 5.387, 15.855], [6.898, 3.663, 18.045], [2.178, 1.946, 17.178], [4.384, 3.861, 18.769], [6.571, 2.176, 21.91], [10.344, 9.175, 20.524], [3.259, 3.832, 17.017], [1.579, 3.312, 14.629], [5.846, 5.544, 18.377], [5.424, 0.428, 22.332], [7.817, 5.684, 20.332], [6.57, 9.176, 21.913], [4.801, 9.407, 16.742], [7.113, 8.534, 16.998], [8.489, 4.162, 16.914], [1.321, 5.676, 21.906], [10.912, 2.317, 18.108], [0.532, 9.073, 18.09], [6.962, 0.546, 18.247], [3.983, 7.426, 20.801], [6.565, 5.677, 21.913], [9.612, 3.948, 18.734], [9.771, 2.587, 16.513], [9.23, 7.428, 20.815], [7.862, 1.496, 13.393], [7.816, 9.178, 20.328], [5.898, 8.522, 15.226], [5.1, 5.678, 20.513], [10.678, 3.93, 22.335], [2.146, 9.521, 16.946], [2.619, 7.429, 22.279], [4.379, 0.447, 18.695], [10.346, 5.68, 20.52], [10.924, 5.76, 18.401], [5.942, 9.356, 18.4], [10.403, 0.453, 18.668], [3.986, 3.927, 20.798], [7.218, 7.06, 14.867], [4.828, 2.296, 16.698], [2.573, 2.179, 20.315], [4.873, 7.424, 18.66], [2.619, 3.923, 22.272], [3.443, 0.491, 16.561], [3.988, 0.426, 20.799], [9.234, 3.928, 20.813], [10.679, 0.428, 22.333], [10.348, 2.18, 20.521], [1.324, 9.174, 21.905], [7.714, 4.101, 15.016], [9.236, 0.427, 20.81], [2.619, 0.424, 22.269], [3.693, 1.044, 14.701], [8.721, 7.387, 16.381], [2.57, 5.683, 20.32], [10.677, 7.424, 22.337], [7.821, 2.182, 20.326], [10.006, 2.594, 13.826], [4.667, 5.441, 16.867], [7.512, 5.978, 17.411], [1.855, 5.846, 13.364], [6.236, 10.314, 14.371], [2.924, 2.001, 12.948], [1.664, 7.236, 18.094], [5.792, 2.494, 14.32], [3.362, 7.318, 16.725], [9.953, 8.906, 16.531]]}, "run_times": ["melt and quench of 2 cells with the learned potential PET-MAD, 64 runs (154 atoms): 2,233 to 4,545 s each on 4 vCPUs (AMD EPYC, Intel Xeon).", "r²SCAN relaxation, 128 runs (154 atoms): 103 to 852 s each on 16 vCPUs (AMD EPYC, Intel Xeon).", "HSE06 single point, 4 runs (154 atoms): 422 to 694 s each on 16 vCPUs (AMD EPYC)."]}